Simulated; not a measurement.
{"formula": "BaSr2AgCl8", "space_group": "P-1", "property": "magnetic ground state among collinear orders", "method": {"name": "r²SCAN+rVV10", "program": "dft", "known_error": "On insulators without a U in our tests, it told rightly whether a magnet has a net moment or is an antiferromagnet in 124 of 135, missed measured ordered moments by 0.4 μB on average, and gave an order to 9 of 22 that really have none. Its competing phases and elements may have used any of our builds. Put on one zero, their energies agreed within 0.13 meV per atom in nine of ten, but about one magnetic run in fifty ended in another state."}, "notes": ["The moments are spins alone, and a site's is that within a sphere whose radius is about 0.4 of its atom's shortest bond.", "A label such as Cl2 counts that element's sites, in the structure's order.", "Without a U, the gap in r²SCAN+rVV10 of a compound with moments on an open d shell can be several times too narrow."], "caution": "Some of these results are doubtful; see the notes after them.", "structure": {"cell": {"a": 4.971, "b": 7.015, "c": 9.894, "alpha": 82.7, "beta": 88.28, "gamma": 82.88}, "sites": [["Ag", "1a", 0, 0, 0], ["Ba", "1b", 0, 0, 0.5], ["Sr", "2i", 0.4957, 0.5284, 0.241], ["Cl", "2i", 0.0302, 0.3159, 0.2536], ["Cl", "2i", 0.0439, 0.1863, 0.777], ["Cl", "2i", 0.425, 0.77, 0.9734], ["Cl", "2i", 0.4764, 0.2636, 0.5161]], "relaxed_in": "r²SCAN+rVV10", "starting_structure": "a calculated one from the Alexandria database"}, "values": {"magnetic_order": "antiferromagnetic", "kind_of_order_is_decided_in_this_method": false, "net_moment_μB_per_formula_unit": 0.0, "site_moments_μB": {"Ag": [0.38, -0.38], "Cl2": [0.11, -0.11], "Cl3": [0.14, -0.14]}, "list_of_orders": [{"order": "the ground state's order (spins opposed in all of the Ag–Ag pairs at 4.97 Å, all at 7.01 Å and all at 9.89 Å)", "energy_meV_per_magnetic_atom": -1.0}, {"order": "spins opposed in all of the Ag–Ag pairs at 4.97 Å, all at 7.01 Å and none at 9.89 Å", "energy_meV_per_magnetic_atom": -0.8}, {"order": "spins opposed in all of the Ag–Ag pairs at 4.97 Å, none at 7.01 Å and all at 9.89 Å", "energy_meV_per_magnetic_atom": -0.5}, {"order": "spins opposed in all of the Ag–Ag pairs at 4.97 Å, none at 7.01 Å and none at 9.89 Å", "energy_meV_per_magnetic_atom": -0.4}, {"order": "parallel spins", "energy_meV_per_magnetic_atom": 0}]}, "ground_state": {"method": "r²SCAN+rVV10", "program": "dft", "energy_above_hull_meV_per_atom": 61}, "notes_on_the_results": {"notes": ["By their coarse meshes of k-points, the list's energies can be several meV off.", "The magnetic order is undecided, since the lowest states are too close to rank with confidence. One of them has a net moment of 1.0 μB per formula unit, and the values are for another. Spins are opposed in all of the Ag–Ag pairs at 4.97 Å and in all at 7.01 Å. The spins form alternating (111) layers, 4.0 Å apart.", "This is the lowest state found from nine collinear starts. The list's distances and energies, per Ag, are from rougher runs with fewer k-points, on the structure relaxed from parallel spins. With the full k-points, and relaxed only where that promised a gain, this state lies 0.9 meV per Ag below parallel spins. Relaxing this order promised next to no gain, so its structure is the one to which the parallel start relaxed. The gap depends on the order: in r²SCAN+rVV10 and on the same k-points, another state, with a net moment of 1.0 μB per formula unit, has a gap that is 0.08 eV narrower. The list leaves out further states, from −0.1 up."]}}